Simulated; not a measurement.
{"formula": "CoSi2", "space_group": "Fm-3m", "property": "shifts of the vibrations at Γ with pressure", "method": {"name": "harmonic modes at Γ, from force constants by perturbation theory in r²SCAN, in cells with 2% less and more volume, with the shape and atoms relaxed", "program": "The DFT code, with our own scripts for the modes and their slopes", "known_error": "In our only test on a metal, Sb, the slope was nearly twice the measured one, while in 14 insulators without moments, half of 62 measured slopes, all under 10 cm⁻¹ per GPa, were met within 0.4."}, "notes": ["A Grüneisen parameter is −d ln ν/d ln V, and a slope is that times the frequency over the bulk modulus, both at zero pressure and 0 K.", "In our tests, two codes' Grüneisen parameters differed by up to 0.15 for lines above 170 cm⁻¹, and mostly by up to 0.4 for those from 90 to 150, and none under 90 was compared.", "The k-points can move a metal's low modes far: in our tests a denser mesh raised one by half in one metal, and made a large imaginary one real in another."], "caution": "Some of these results are doubtful; see the notes after them.", "structure": {"cell": {"a": 5.315}, "sites": [["Co", "4a", 0, 0, 0], ["Si", "8c", 0.25, 0.25, 0.25]], "relaxed_in": "r²SCAN", "starting_structure": "a measured one from the Crystallography Open Database"}, "values": {"highest_mode_slope_cm-1_per_GPa": 3.4, "highest_mode_gruneisen_parameter": 1.94, "least_gruneisen_parameter_of_modes_from_50_cm-1": 1.94, "modes": [{"frequency_cm-1": 345, "symmetry": "T2g", "allowed_in": "Raman", "gruneisen_parameter": 2.05, "slope_cm-1_per_GPa": 3.6, "kinetic_energy_and_motion": "Si 100%"}, {"frequency_cm-1": 348, "symmetry": "T1u", "allowed_in": "infrared", "gruneisen_parameter": 1.94, "slope_cm-1_per_GPa": 3.4, "kinetic_energy_and_motion": "Si 51%, Co 49%; stretches Co–Si"}], "bulk_modulus_GPa": 197}, "measured": ["Measured on CoSi2 (Fm-3m): bulk modulus 158 GPa (298 K, 660 Å film on Si(100), from fitted C11 and C12, Brillouin scattering).", "Measured on CoSi2 (Fm-3m): bulk modulus 158 GPa (298 K, 660 A film on Si(100), from fitted C11 and C12, Brillouin scattering)."], "ground_state": {"method": "r²SCAN", "program": "dft", "energy_above_hull_meV_per_atom": 0, "magnetic_order": "none"}, "notes_on_the_results": {"notes": ["If it's really a metal, free electrons largely hide the infrared lines.", "A separate calculation of its harmonic spectrum, by frozen waves, found no imaginary mode at its own wavevectors."]}, "run_times": {"this_property": ["r²SCAN relaxation in a fixed cell, 3 runs (3 atoms, 18×18×18 k-mesh, 1 step): 5 s each on 4 vCPUs (AMD EPYC), summing to 15 s.", "r²SCAN DFPT Γ-point phonons with their ground state, 3 runs (3 atoms, 5,488 k-points): 21 to 67 s each on 16 vCPUs (AMD EPYC), summing to 2.1 min.", "Together these used 34 vCPU-minutes."]}}